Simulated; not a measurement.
{"formula": "Cu2ZnSiS4", "space_group": "I-42m", "property": "Bader charges", "method": {"name": "r²SCAN, with Bader's analysis of the density", "program": "our DFT code", "known_error": "In our tests on over 100 crystals, our DFT code's and VASP's mean charges of an element differed by 0.01 e in the median, and by about 0.3 e at most, in perchlorates, where our DFT code's match a calculation with all the electrons."}, "notes": ["A Bader charge is not an oxidation state: in a salt it's usually smaller, and in an alloy it also counts how the atoms share the space.", "Our own script averages the atoms' charges, and gives any maximum of the density on a bond between two like atoms of a non-metal or metalloid to those atoms.", "The remaining notes are on the crystal's structure and ground state.", "r²SCAN puts Cu's and Ag's filled d levels too high, so such a compound's gap is typically 0.6 to 1.1 eV too narrow, and can close."], "structure": {"cell": {"a": 5.225, "c": 10.486}, "sites": [["Cu", "4d", 0, 0.5, 0.25], ["Zn", "2a", 0, 0, 0], ["Si", "2b", 0, 0, 0.5], ["S", "8i", 0.2333, 0.2333, 0.3772]], "relaxed_in": "r²SCAN", "starting_structure": "a calculated one from the Alexandria database"}, "values": {"mean_charges_e": {"Cu": 0.53, "Zn": 0.97, "Si": 2.62, "S": -1.17}, "mean_basin_volumes_Å3": {"Cu": 13.5, "Zn": 13.0, "Si": 6.2, "S": 24.2}}, "ground_state": {"method": "r²SCAN", "program": "our DFT code", "energy_above_hull_meV_per_atom": 0, "magnetic_order": "none"}, "run_times": {"this_property": ["Our DFT code, r²SCAN single point with Bader charges (8 atoms, 245 k-points): 14 s on 4 vCPUs (AMD EPYC)."]}}